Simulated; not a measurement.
{"formula": "Zr4CoNi", "space_group": "I422", "property": "magnetic moments under pressure", "method": {"name": "r²SCAN, from cells of slightly less and more volume with the shape and atoms relaxed, at 0 K", "program": "dft", "known_error": "In our tests of r²SCAN on three strongly magnetic metals, the net moment's fall with pressure was within 12% of the measured one in two of them, but three times too small in YFe₂, and in 29 crystals whose d ln m/d ln V was 1 or more, another meta-GGA found no magnetic order in half, and typically differed by a factor of two in the rest."}, "notes": ["The remaining notes are on the crystal's structure and ground state.", "r²SCAN puts the magnetic metals Cr, Fe and Co too low in energy beside many of their compounds, so one that has been made can seem unstable, most of all where that element is among its competing phases.", "r²SCAN can give a metal moments that are too large, or that the real one lacks, and can choose the wrong order."], "structure": {"cell": {"a": 6.385, "c": 5.365}, "sites": [["Zr", "8j", 0.1675, 0.6675, 0.25], ["Co", "2a", 0, 0, 0], ["Ni", "2b", 0, 0, 0.5]], "relaxed_in": "r²SCAN", "starting_structure": "a calculated one from the Materials Project"}, "values": {"log_moment_slope_with_log_volume": 8.96, "hydrostatic_bulk_modulus_GPa": 112}, "ground_state": {"method": "r²SCAN", "program": "dft", "energy_above_hull_meV_per_atom": 32, "magnetic_order": "antiferromagnetic"}, "notes_on_the_results": {"notes": ["With 2% less and more volume (steps of 0.02 in ln V), and the shape and atoms relaxed, in the same magnetic order, the pressure changes by +2.34 and −2.14 GPa, which is a bulk modulus of 112 GPa. Each 1% of volume changes a by 0.24% and c by 0.52%.", "The integral of the spin density's size, which is 0.22 μB per atom, changes by −19.75% when squeezed and by +16.07% when stretched, so d ln m/d ln V is 8.96."]}, "run_times": {"this_property": ["r²SCAN relaxation in a fixed cell, 6 runs (12 atoms, 384 k-points, spin-polarised): from 25 s (1 step) to 97 s (3 steps) on 16 vCPUs, summing to 5.3 min."]}}